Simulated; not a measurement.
{"formula": "La2MgPtO6", "space_group": "P2_1/c", "property": "electronic permittivity and Born charges", "method": {"name": "HSE06 perturbation theory, with the ions held, on the structure from r²SCAN", "program": "dft", "known_error": "In our tests of HSE06 on 19 crystals without moments, the electronic permittivity was typically 2% from the measured one, and at worst 35% too low."}, "notes": ["The indices and the reflectance, at normal incidence, hold well below the gap and above the vibrations, and the polarisability is by Clausius and Mossotti's relation. A single permittivity is a mean over directions, and the single index and the reflectance follow from the mean electronic permittivity. The principal indices are listed lowest first, and the birefringence is their spread.", "Tensors have x along a and y in the plane of a and b, and a Born tensor is that of the atom at its site's listed position, with a row for each direction of the field. An element's sites are numbered in the structure's order.", "The structure's stability wasn't tested in HSE06.", "The values leave out spin–orbit coupling.", "The remaining notes are on the crystal's structure and ground state.", "In our tests on compounds of Rh, Ir, Pd, Pt or Au with oxygen or a halogen, the gap in r²SCAN was typically 30 to 50% narrower than HSE06's, which may itself be too wide."], "structure": {"cell": {"a": 5.589, "b": 5.642, "c": 9.692, "beta": 125.23}, "sites": [["La", "4e", 0.2589, 0.0414, 0.7498], ["Mg", "2a", 0, 0, 0], ["Pt", "2d", 0.5, 0, 0.5], ["O", "4e", 0.1695, 0.0187, 0.2519], ["O", "4e", 0.2567, 0.7087, 0.0443], ["O", "4e", 0.3372, 0.2129, 0.0446]], "relaxed_in": "r²SCAN", "starting_structure": "a calculated one from the Open Quantum Materials Database"}, "values": {"electronic_permittivity": 4.64, "refractive_index": 2.15, "principal_refractive_indices": [2.14, 2.153, 2.17], "birefringence": 0.03, "reflectance_below_the_gap": 0.134, "electronic_polarisability_Å3_per_formula_unit": 16.3, "electronic_permittivity_tensor": [[4.68, 0, -0.05], [0, 4.64, 0], [-0.05, 0, 4.61]], "born_charges_e": [{"site": "La", "mean": 4.24, "tensor": [[4.4, -0.29, -0.24], [-0.23, 4.22, 0.06], [0.15, 0.29, 4.11]]}, {"site": "Mg", "mean": 2.57, "tensor": [[2.54, -0.23, 0.36], [0.2, 2.61, 0.06], [-0.29, 0.12, 2.56]]}, {"site": "Pt", "mean": 2.46, "tensor": [[2.5, 0.05, 0.14], [-0.23, 2.38, -0.03], [-0.27, 0.11, 2.5]]}, {"site": "O1", "mean": -2.26, "tensor": [[-2.26, -0.21, -0.37], [-0.24, -1.85, 0.17], [-0.35, 0.09, -2.66]]}, {"site": "O2", "mean": -2.25, "tensor": [[-2.57, 0.31, 0.13], [0.29, -2.18, -0.06], [0.23, -0.03, -2.01]]}, {"site": "O3", "mean": -2.25, "tensor": [[-2.1, -0.31, 0.22], [-0.34, -2.67, 0.38], [0.24, 0.36, -1.97]]}]}, "ground_state": {"method": "r²SCAN", "program": "dft", "energy_above_hull_meV_per_atom": 0, "magnetic_order": "none"}, "run_times": {"this_property": ["HSE06 single point (20 atoms, 24 k-points): 18 s on 16 vCPUs (AMD EPYC).", "HSE06 DFPT permittivity and Born charges with their ground state (20 atoms, 24 k-points): 9.8 min on 16 vCPUs (AMD EPYC).", "Together these used 2.7 vCPU-hours."]}}